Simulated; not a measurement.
{"formula": "Y2CuO4", "space_group": "I4/mmm", "property": "phonon spectrum", "method": {"name": "harmonic phonons by finite displacements in r²SCAN", "program": "Our DFT code for the forces and phonopy 4.13 for the interpolation, with our own scripts for the force constants and sums", "known_error": "In our tests of r²SCAN, 11 of 136 crystals with a measured structure had an imaginary mode, and in 7 crystals whose lowest mode was at 20i to 73i cm⁻¹, VASP's lay within 9 cm⁻¹ of it."}, "notes": ["The force constants are from frozen waves at 5 distinct wavevectors, on a superlattice that is at least 7 Å across.", "Its magnetic state has less symmetry than its space group, as has any distortion that comes with it, which can split modes, and where it makes two kinds of one named point, the softer is listed.", "The LO–TO splitting is from Born charges and ε∞ found by perturbation theory in our DFT code with PBEsol+U, on the crystal as relaxed in PBEsol+U, with a U of 7 eV on Cu, so the longitudinal modes and the highest frequency are less sure than the rest.", "The optical frequencies at Γ are without the shift of the longitudinal modes.", "The zone's boundary is listed only where a wave doubles the cell.", "The dispersion's lines are in the reciprocal axes of the conventional cell, and run from Γ up to the wave that doubles the primitive cell. A point with * is interpolated, which is least sure for the lowest branches, and can make a real mode imaginary. At ζ = 0 the longitudinal modes have their shift for that direction. On a superlattice under 10 Å across, a low mode with * can be off by half or more, as one was in our test of HfVGe. The moments make some equivalent directions unlike. Each line is only one of those, and its indices don't say which.", "A negative frequency is an imaginary one.", "Wavevectors q are in the reciprocal axes of the conventional cell.", "The remaining notes are on the crystal's structure and ground state.", "r²SCAN can choose the wrong magnetic order, or give one to a crystal that really has none."], "caution": "Some of these results are doubtful; see the notes after them.", "values": {"has_imaginary_modes": true, "most_imaginary_frequency_cm-1": -161, "most_imaginary_at": "q = (1/2, 1/2, 0)", "highest_frequency_cm-1": 657, "optical_frequencies_at_gamma_cm-1": [108, 108, 142, 161, 161, 265, 269, 291, 294, 294, 355, 367, 367, 528, 536, 536, 596, 596], "highest_longitudinal_frequency_at_gamma_cm-1": 657, "frequencies_at_zone_boundary_cm-1": {"q = (1/2, 1/2, 0)": [-161, 76, 160, 163, 173, 190, 208, 237, 248, 305, 308, 310, 315, 331, 367, 393, 411, 443, 600, 610, 621], "q = (0, 0, 1)": [56, 56, 79, 79, 124, 130, 161, 161, 171, 246, 305, 305, 361, 361, 403, 422, 536, 536, 595, 596, 596], "q = (1/2, 0, 1/2)": [117, 123, 136, 136, 140, 191, 215, 222, 255, 258, 267, 297, 342, 426, 427, 459, 461, 530, 549, 558, 576]}, "dispersion_cm-1": {"(ζ, 0, 0)": {"ζ = 0": [0, 0, 0, 108, 127, 142, 161, 161, 265, 269, 291, 294, 327, 355, 367, 449, 528, 536, 536, 596, 657], "ζ = 1/4*": [29, 97, 132, 145, 147, 155, 191, 198, 250, 251, 285, 289, 337, 372, 394, 486, 490, 516, 544, 586, 618], "ζ = 1/2*": [77, 136, 136, 137, 158, 191, 213, 221, 248, 259, 267, 310, 336, 419, 434, 460, 460, 536, 540, 561, 576], "ζ = 3/4*": [74, 98, 134, 134, 137, 158, 178, 183, 229, 233, 291, 312, 323, 392, 406, 486, 502, 516, 545, 586, 600], "ζ = 1": [56, 56, 79, 79, 124, 130, 161, 161, 171, 246, 305, 305, 361, 361, 403, 422, 536, 536, 595, 596, 596]}, "(ζ, ζ, 0)": {"ζ = 0": [0, 0, 0, 108, 127, 142, 161, 161, 265, 269, 291, 294, 327, 355, 367, 449, 528, 536, 536, 596, 657], "ζ = 1/8*": [-7, 58, 122, 125, 131, 161, 171, 179, 263, 267, 275, 279, 349, 351, 376, 481, 503, 513, 552, 575, 650], "ζ = 1/4*": [22, 101, 130, 138, 184, 187, 192, 234, 249, 255, 261, 287, 333, 383, 384, 448, 458, 525, 544, 580, 632], "ζ = 3/8*": [-102, 57, 145, 158, 176, 190, 205, 244, 246, 289, 298, 306, 321, 358, 375, 404, 413, 470, 590, 602, 619], "ζ = 1/2": [-161, 76, 160, 163, 173, 190, 208, 237, 248, 305, 308, 310, 315, 331, 367, 393, 411, 443, 600, 610, 621]}, "(0, 0, ζ)": {"ζ = 0": [0, 0, 0, 108, 108, 146, 161, 161, 269, 291, 294, 294, 355, 367, 367, 421, 536, 536, 583, 596, 596], "ζ = 1/4*": [17, 17, 48, 105, 105, 146, 161, 161, 246, 286, 295, 295, 366, 366, 368, 421, 536, 536, 584, 596, 596], "ζ = 1/2*": [33, 33, 90, 97, 97, 150, 161, 161, 199, 273, 300, 300, 364, 364, 387, 421, 536, 536, 589, 596, 596], "ζ = 3/4*": [48, 48, 86, 87, 117, 151, 161, 161, 161, 256, 304, 304, 362, 362, 399, 421, 536, 536, 593, 596, 596], "ζ = 1": [56, 56, 79, 79, 124, 130, 161, 161, 171, 246, 305, 305, 361, 361, 403, 422, 536, 536, 595, 596, 596]}}, "density_of_states": {"bin_width_cm-1": 40, "percent_of_modes": [1, 3, 5, 12, 10, 10, 8, 8, 5, 6, 6, 4, 4, 6, 6, 4, 0], "percent_imaginary": 0.8}, "mean_frequency_cm-1": null, "zero_point_energy_meV_per_atom": null, "vibrational_entropy_J_per_K_mol_atoms": null, "isochoric_heat_capacity_J_per_K_mol_atoms": null}, "structure": {"cell": {"a": 3.845, "c": 11.627}, "sites": [["Y", "4e", 0, 0, 0.3488], ["Cu", "2a", 0, 0, 0], ["O", "4c", 0, 0.5, 0], ["O", "4d", 0, 0.5, 0.25]], "relaxed_in": "r²SCAN", "starting_structure": "a calculated one from the Open Quantum Materials Database"}, "ground_state": {"method": "r²SCAN", "program": "our DFT code", "energy_above_hull_meV_per_atom": 31, "magnetic_order": "antiferromagnetic"}, "notes_on_the_results": {"notes": ["There are imaginary modes at 2 of the 5 wavevectors that were calculated. The lowest calculated mode is 161i cm⁻¹ at q = (1/2, 1/2, 0). It has 100% of its kinetic energy on O, and moves the atoms mostly perpendicular to c. O moves furthest. So the crystal would distort at 0 K, unless zero-point motion prevents it. Heat can make such a structure stable, which harmonic phonons can't show.", "The sums over the modes don't count as values, since they need every mode to be real. With every imaginary mode, which is 0.8% of all, taken as a real one of the same size, the sums over the zone give a mean frequency of 312 cm⁻¹, a zero-point energy of 58.0 meV per atom, and at 298 K an entropy of 21.6 and a heat capacity of 20.2 J/(K·mol of atoms).", "The forces are those of its calculated antiferromagnetic order at 0 K.", "The remaining notes are on the crystal's structure and ground state.", "Another structure of this formula, one from the Materials Project in space group Cmce, lies 11 meV per atom below the crystal.", "Without a U, the gap in r²SCAN of a compound with moments on an open d shell can be several times too narrow."]}, "run_times": {"this_property": ["Our DFT code, r²SCAN single point, 36 runs (spin-polarised): from 19 s (14 atoms, 288 k-points) to 2.6 min (28 atoms, 144 k-points) on 16 vCPUs, summing to 38 min.", "Our DFT code, PBEsol+U single point, 5 runs (14 atoms, spin-polarised): from 8 s (36 k-points, light settings) to 26 s (256 k-points) on 4 vCPUs (AMD EPYC), summing to 67 s.", "Our DFT code, PBEsol+U search for the lowest filling of the orbitals, 2 runs (14 atoms, 3×3×3 k-mesh, spin-polarised, light settings): 4 to 7 s each on 4 vCPUs (AMD EPYC).", "Our DFT code, PBEsol+U relaxation (14 atoms, 120 k-points, spin-polarised, 5 steps): 11 s on 16 vCPUs (AMD EPYC).", "Our DFT code, PBEsol+U single point with band energies, 3 runs (14 atoms, 256 k-points, spin-polarised): from 11 s (bands at 149 k-points) to 20 s (bands at 51 k-points) on 16 vCPUs (AMD EPYC), summing to 42 s.", "Our DFT code, PBEsol+U DFPT permittivity and Born charges with their ground state (14 atoms, 128 k-points, 512-point k-mesh for the field's response in a reduced basis, spin-polarised): 2.6 min on 16 vCPUs (AMD EPYC).", "phonopy, phonon spectrum and thermal properties from given force constants (7 atoms): 2 s on 4 vCPUs (Intel Xeon).", "phonopy, phonon density of states from given force constants (7 atoms): 2 s on 4 vCPUs (Intel Xeon).", "phonopy, phonon dispersion from given force constants (7 atoms): 1 s on 4 vCPUs (Intel Xeon).", "Together these used 11 vCPU-hours."]}}